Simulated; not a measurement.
{"formula": "SmTl", "space_group": "P4/mmm", "property": "magnetic moments under pressure", "method": {"name": "r²SCAN, from cells of slightly less and more volume with the shape and atoms relaxed, at 0 K", "program": "our DFT code", "known_error": "In our tests of r²SCAN on three strongly magnetic metals, the net moment's fall with pressure was within 12% of the measured one in two of them, but three times too small in YFe₂, and in 29 crystals whose d ln m/d ln V was 1 or more, another meta-GGA found no magnetic order in half, and typically differed by a factor of two in the rest; none of those tests used our PAW files with 4f in the core."}, "notes": ["The values leave out spin–orbit coupling.", "The remaining notes are on the crystal's structure and ground state.", "Sm is calculated as trivalent, with its 4f electrons held in the core, so their moment and levels are left out. Its PAW file is pslibrary's, regenerated with an added f projector that was set by agreement with VASP.", "The ground state's values with spin–orbit coupling are our DFT code's without it, plus the changes that VASP finds in r²SCAN, since our DFT code can't add it with our PAW files that hold 4f electrons in the core."], "caution": "The crystal's structure or ground state is in some doubt; see the notes after the results.", "values": {"log_moment_slope_with_log_volume": -0.56, "hydrostatic_bulk_modulus_GPa": 57.9}, "structure": {"cell": {"a": 3.592, "c": 4.356}, "sites": [["Sm", "1a", 0, 0, 0], ["Tl", "1d", 0.5, 0.5, 0.5]], "relaxed_in": "r²SCAN", "starting_structure": "a measured one from the Crystallography Open Database"}, "ground_state": {"method": "r²SCAN", "program": "our DFT code", "energy_above_hull_meV_per_atom": 0, "magnetic_order_without_4f_moments": "antiferromagnetic", "kind_of_order_is_decided_in_this_method": false}, "notes_on_the_results": {"notes": ["With 2% less and more volume (steps of 0.02 in ln V), and the shape and atoms relaxed, in the same magnetic order, the pressure changes by +1.21 and −1.11 GPa, which is a bulk modulus of 57.9 GPa. Each 1% of volume changes a by 0.44% and c by 0.11%.", "The integral of the spin density's size, which is 0.19 μB per atom, changes by +1.09% when squeezed and by −1.16% when stretched, so d ln m/d ln V is −0.56.", "The remaining notes are on the crystal's structure and ground state.", "The magnetic order is undecided, since the lowest states are too close to rank with confidence. DFT often gives a metal weak moments, outside its 4f shells, that the real one lacks, so this one's may not be real."]}, "run_times": {"this_property": ["Our DFT code, r²SCAN relaxation in a fixed cell, 5 runs (4 atoms, 1,960 k-points, spin-polarised, 1 step): 10 to 14 s each on 16 vCPUs (AMD EPYC), summing to 62 s."]}}